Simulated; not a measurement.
{"property": "hyperfine couplings of a paramagnetic defect, as ESR and ENDOR would see them", "host": "silicon", "formula": "Si", "defect": "Ge on a site of Si next to an interstitial N", "symbol": "Ge_Si–N_i", "charge": 0, "spin_S": "1/2", "method": "Every coupling is calculated by DFT, and not measured, in the plane-wave PAW program VASP 6.6.1 (a patched build), with the tensors as in Szász, Hornos, Marsman and Gali (Phys. Rev. B 88, 075202). Each is under its method's name: the screened hybrid HSE06; DD-PBE0, an unscreened hybrid with a share of 1/ε∞ = 0.089 of exact exchange (with ε∞ from HSE06 in our DFT code); the meta-GGA r²SCAN; or the GGA PBEsol. With less exact exchange a trapped carrier tends to spread further. The cell has 216 sites, on r²SCAN's lattice from our DFT code, with the Γ point alone, a cutoff of 400 eV and the PAW files Ge_GW, N and Si_GW. The starting structure and the spin came from an earlier search over sites, shapes and spins, in r²SCAN and HSE06 in our DFT code. HSE06 relaxed it at that spin, aiming at forces under 0.05 eV/Å. Each method was then made self-consistent at that one structure and spin, from HSE06's orbitals. To show the one k-point's error, which is probably smaller in the hybrids, PBEsol was also run on a 2×2×2 Monkhorst–Pack mesh. The contact term includes VASP's perturbative term for the core's polarisation at N, which VASP finds with a GGA's potential in every method. It leaves out the frozen core's polarisation at Ge and Si. No quadrupole coupling is given for Ge, as the field gradient there depends too much on the PAW file or on spin–orbit coupling. The calculation is scalar-relativistic, with no spin–orbit coupling, and so has no g shift and no orbital term. It has no vibrations either. Nuclear spins, moments and abundances are from EasySpin's table, after Stone (IAEA INDC(NDS)-0658 and 0650).", "lab_check": "For nuclei other than transition-metal guests' own, the method passed its check against 73 measured couplings of 45 centres: HSE06's median error in a coupling's size was 7%, with 65 within 30%. DD-PBE0's was 7%, r²SCAN's 10% and PBEsol's 19%. HSE06's median error in 16 measured quadrupole couplings' sizes was 8%, and 58 of 71 centres had the point group of their source's model. Signs weren't checked, and many of the measured values were read from abstracts or from others' tables. Another 8 measured centres have no finished calculation.", "known_error": "In tests in HSE06 on a few centres, the largest coupling of the atom with the most spin changed by up to 7% in a cell twice as large (5 centres, in SiC, AlN, Si₃N₄ and HfO₂), by up to 3% with a higher cutoff and finer grids (9 centres), and by under 1% when relaxed further (10). In the first two of those tests, weaker couplings changed by up to 11% and 6%. All of those were at the Γ point. For five more centres in smaller cells of InGaZnO₄, In₂O₃ and ZnO, three of them at a mean-value point, the higher cutoff and finer grids changed none by over 4%. In narrower gaps the spin reaches further, and the errors are larger: for Se⁺ in Si, in PBEsol, 512 sites on a mesh changed the nearest Si's coupling by about 20%, and a weaker one by over a factor of two. Each PAW file was tested on a few small radicals or free ions, against all-electron X2C in PySCF in the same functional, with the coupling's operator by our own code. Each isotope below has VASP's error in a for the worst test with s-like spin, and for the worst with pure p or d spin, whose a comes from polarisation alone, where there was such a test. Those errors are percentages of the all-electron HSE06 value, and a positive one lies on the side away from zero. With p or d spin, much of r²SCAN's and PBEsol's difference from HSE06 in a is this error in the core's treatment, so b and the atoms' spins compare the functionals more fairly. The field gradients weren't tested in that way. Quadrupole couplings of B, Zn, Ga, Ge and In may be somewhat off. Searching 61 defects again, with three times the random moves, found a lower state at 7 of their 183 stable charges (4%).", "definitions": "Couplings are for H = S·A·I, with the state's whole spin S, and include the sign of the isotope's magnetic moment. The isotropic part a is the contact term. The axial part b is half of the dipolar principal value of largest size, so an axial tensor has a + 2b along its axis and a − b across it. At g = 2, 28.0 MHz splits a line by 1 mT. Vzz is the electric field gradient's principal value of largest size, and η is |Vxx − Vyy|/|Vzz|. In the methods other than HSE06, b and Vzz are from the principal values whose axes lie nearest to HSE06's. An atom's spin is the net spin, in electrons, of all the space that is nearer to it than to any other atom, so a vacancy's is shared among its neighbours. The parts by angular momentum are those within its PAW sphere, which misses much of a diffuse orbital and can take in some of a neighbour's. Places are in Å from the defect's middle. They and the axes are in the Cartesian frame of the primitive cell below. A small v is a vacancy.", "structure_in_HSE06": {"in_words": "One N lies between the sites, with 3 Si at 1.73 to 1.77 Å. One Ge lies on a 4-fold site of Si, with 4 Si at 2.41 to 2.49 Å. Those two atoms are 3.75 Å apart.", "atoms_as_element_x_y_z_spin": ["N 1.28 -1.28 -0.50 0.02", "Ge -1.28 1.28 0.50 0.00", "Si 1.50 -1.49 1.19 0.43", "Si 0.09 -0.09 -1.06 0.02", "Si 2.46 -2.46 -1.09 0.03", "Si -2.81 0.05 1.92 0.00", "Si -0.05 2.80 1.91 0.00", "Si -2.74 2.74 -0.82 0.00", "Si 4.03 -1.22 -2.28 0.01", "Si 1.22 -4.03 -2.28 0.01", "Si 1.31 1.49 -2.27 0.01", "Si -1.49 -1.31 -2.27 0.01"]}, "spin_on_all_atoms_by_element": {"HSE06": {"Ge": 0.0, "N": 0.02, "Si": 0.98}, "DD-PBE0": {"Ge": 0.0, "N": 0.02, "Si": 0.98}, "r²SCAN": {"Ge": 0.0, "N": 0.02, "Si": 0.98}, "PBEsol": {"Ge": 0.0, "N": 0.01, "Si": 0.98}, "PBEsol on the mesh": {"Ge": 0.0, "N": 0.02, "Si": 0.98}}, "isotopes": {"¹⁴N": {"I": "1", "γ/2π_MHz/T": 3.078, "Q_barn": 0.02044, "natural_abundance_percent": 99.632, "tests_on_radicals": {"with s-like spin": {"all_electron_a_in_HSE06_MHz": 127, "VASP's_error_percent": {"HSE06": 2, "r²SCAN": 13, "PBEsol": 5}}, "with pure p spin": {"all_electron_a_in_HSE06_MHz": 26.2, "VASP's_error_percent": {"HSE06": 6, "r²SCAN": 67, "PBEsol": 22}}, "VASP's_error_in_b_in_HSE06_percent": 3}}, "⁷³Ge": {"I": "9/2", "γ/2π_MHz/T": -1.49, "Q_barn": -0.19, "natural_abundance_percent": 7.73, "tests_on_radicals": {"with s-like spin": {"all_electron_a_in_HSE06_MHz": -209, "VASP's_error_percent": {"HSE06": 1, "r²SCAN": -2, "PBEsol": 1}}, "with pure p spin": {"all_electron_a_in_HSE06_MHz": -60.2, "VASP's_error_percent": {"HSE06": -3, "r²SCAN": -14, "PBEsol": 0}}, "VASP's_error_in_b_in_HSE06_percent": 1}}, "²⁹Si": {"I": "1/2", "γ/2π_MHz/T": -8.465, "natural_abundance_percent": 4.6832, "tests_on_radicals": {"with s-like spin": {"all_electron_a_in_HSE06_MHz": -416, "VASP's_error_percent": {"HSE06": 1, "r²SCAN": -5, "PBEsol": 2}}, "with pure p spin": {"all_electron_a_in_HSE06_MHz": -145, "VASP's_error_percent": {"HSE06": 3, "r²SCAN": -15, "PBEsol": 8}}, "VASP's_error_in_b_in_HSE06_percent": -1}}}, "about_the_shells": "No symmetry was imposed on the runs. The approximate point group has those of the crystal's operations that keep the nearby atoms within 0.07 Å (0.2 Å in a flexible network, if its bonds match), and the main spins and their couplings within 15%, in HSE06 or on a mesh if one was run. Spins and tensors are averaged over it, since the supercell and its k-point often have less symmetry than the defect. Where they split like nuclei by more than that, the group found is too low. A shell is the nuclei of one element that lie about as far from the defect's middle and whose principal values match within about 5% of the largest, by symmetry or by chance. Its values are their mean, and its place, neighbours and axis are those of one of them. Only the defect's own atoms, those with the most spin and the most strongly coupled are given, and none that lies nearly as close to the defect's image in the next cell. The values are for one frozen structure, whose spin can be gathered on fewer atoms than ESR finds. A real centre that hops or tunnels between like distortions shows their average, and one on another of the host's sites may differ.", "approximate_point_group": "Cs", "shells": [{"nucleus": "¹⁴N", "count": 1, "role": "the defect's own", "caution": "Some of these results are doubtful; see the notes after them.", "place_Å": "1.28 -1.28 -0.50", "from_the_nearest_atom_with_the_most_spin_Å": 1.73, "neighbours": "3 Si at 1.73 to 1.77 Å", "spin_on_each_atom": {"HSE06": 0.021, "DD-PBE0": 0.018, "r²SCAN": 0.022, "PBEsol": 0.013, "PBEsol on the mesh": 0.02}, "spin_in_its_sphere_in_HSE06": {"s": 0.002, "p": 0.009}, "isotropic_a_MHz": {"HSE06": 5.39, "DD-PBE0": 4.79, "r²SCAN": 7.52, "PBEsol": 3.35, "PBEsol on the mesh": 5.03}, "core's_part_of_a_in_HSE06_MHz": -0.66, "axial_b_MHz": {"HSE06": 1.08, "DD-PBE0": 0.9, "r²SCAN": 0.96, "PBEsol": 0.59, "PBEsol on the mesh": 0.97}, "principal_values_in_HSE06_MHz": [7.55, 4.42, 4.21], "axis_of_b_in_HSE06": "0.71 -0.71 0.04", "quadrupole_coupling_eQVzz/h_MHz": {"HSE06": -2.5, "DD-PBE0": -2.4, "r²SCAN": -2.39, "PBEsol": -2.2, "PBEsol on the mesh": -2.3}, "η_in_HSE06": 0.71, "notes_on_the_results": {"caution": ["Between the one k-point and the mesh, PBEsol differs by over a third in this shell's largest hyperfine coupling, so every method is rough there."]}}, {"nucleus": "⁷³Ge", "count": 1, "role": "the defect's own", "place_Å": "-1.28 1.28 0.50", "from_the_nearest_atom_with_the_most_spin_Å": 3.98, "neighbours": "4 Si at 2.41 to 2.49 Å", "spin_on_each_atom": {"HSE06": 0.002, "DD-PBE0": 0.002, "r²SCAN": 0.001, "PBEsol": 0.003, "PBEsol on the mesh": 0.004}, "spin_in_its_sphere_in_HSE06": {"p": -0.001, "d": 0.001}, "isotropic_a_MHz": {"HSE06": 0.01, "DD-PBE0": 0.06, "r²SCAN": -0.25, "PBEsol": 0.31, "PBEsol on the mesh": -0.68}, "axial_b_MHz": {"HSE06": 0.04, "DD-PBE0": 0.02, "r²SCAN": 0.04, "PBEsol": 0.0, "PBEsol on the mesh": 0.02}, "principal_values_in_HSE06_MHz": [0.08, -0.04, -0.01]}, {"nucleus": "²⁹Si", "count": 1, "role": "the one with the most spin in HSE06", "place_Å": "1.50 -1.49 1.19", "neighbours": "1 N at 1.73 Å and 3 Si at 2.29 to 2.66 Å", "spin_on_each_atom": {"HSE06": 0.431, "DD-PBE0": 0.382, "r²SCAN": 0.416, "PBEsol": 0.297, "PBEsol on the mesh": 0.343}, "spin_in_its_sphere_in_HSE06": {"s": 0.021, "p": 0.149, "d": 0.002}, "isotropic_a_MHz": {"HSE06": -170, "DD-PBE0": -139, "r²SCAN": -196, "PBEsol": -109, "PBEsol on the mesh": -134}, "axial_b_MHz": {"HSE06": -49.7, "DD-PBE0": -44.6, "r²SCAN": -48.4, "PBEsol": -34.8, "PBEsol on the mesh": -39.9}, "principal_values_in_HSE06_MHz": [-269, -121, -120], "axis_of_b_in_HSE06": "0.71 -0.71 -0.06"}, {"nucleus": "²⁹Si", "count": 1, "place_Å": "5.25 -5.25 -0.80", "from_the_nearest_atom_with_the_most_spin_Å": 5.67, "neighbours": "4 Si at 2.36 to 2.45 Å", "spin_on_each_atom": {"HSE06": 0.058, "DD-PBE0": 0.056, "r²SCAN": 0.061, "PBEsol": 0.051, "PBEsol on the mesh": 0.056}, "spin_in_its_sphere_in_HSE06": {"s": 0.01, "p": 0.02}, "isotropic_a_MHz": {"HSE06": -86.8, "DD-PBE0": -83.4, "r²SCAN": -91.0, "PBEsol": -76.9, "PBEsol on the mesh": -92.6}, "axial_b_MHz": {"HSE06": -6.36, "DD-PBE0": -6.09, "r²SCAN": -6.48, "PBEsol": -5.44, "PBEsol on the mesh": -5.69}, "principal_values_in_HSE06_MHz": [-99.6, -80.9, -80.1], "axis_of_b_in_HSE06": "-0.57 0.57 0.58"}, {"nucleus": "²⁹Si", "count": 1, "place_Å": "3.78 -3.78 0.50", "from_the_nearest_atom_with_the_most_spin_Å": 3.31, "neighbours": "4 Si at 2.37 to 2.46 Å", "spin_on_each_atom": {"HSE06": 0.052, "DD-PBE0": 0.051, "r²SCAN": 0.047, "PBEsol": 0.047, "PBEsol on the mesh": 0.056}, "spin_in_its_sphere_in_HSE06": {"s": 0.009, "d": 0.007}, "isotropic_a_MHz": {"HSE06": -88.3, "DD-PBE0": -83.0, "r²SCAN": -87.1, "PBEsol": -71.7, "PBEsol on the mesh": -82.6}, "axial_b_MHz": {"HSE06": 3.72, "DD-PBE0": 2.92, "r²SCAN": 4.24, "PBEsol": 1.74, "PBEsol on the mesh": 2.01}, "principal_values_in_HSE06_MHz": [-95.1, -88.9, -80.8]}, {"nucleus": "²⁹Si", "count": 1, "place_Å": "0.09 -0.09 -1.06", "from_the_nearest_atom_with_the_most_spin_Å": 3.0, "neighbours": "1 N at 1.76 Å, 2 Si at 2.33 Å and 1 Ge at 2.49 Å", "spin_on_each_atom": {"HSE06": 0.015, "DD-PBE0": 0.016, "r²SCAN": 0.016, "PBEsol": 0.016, "PBEsol on the mesh": 0.015}, "spin_in_its_sphere_in_HSE06": {"s": 0.006, "p": 0.004, "d": 0.001}, "isotropic_a_MHz": {"HSE06": -53.9, "DD-PBE0": -56.2, "r²SCAN": -57.5, "PBEsol": -56.8, "PBEsol on the mesh": -50.5}, "axial_b_MHz": {"HSE06": -1.5, "DD-PBE0": -1.43, "r²SCAN": -1.41, "PBEsol": -1.25, "PBEsol on the mesh": -1.44}, "principal_values_in_HSE06_MHz": [-56.9, -52.9, -52.0], "axis_of_b_in_HSE06": "0.47 -0.47 0.74"}, {"nucleus": "²⁹Si", "count": 2, "place_Å": "1.26 1.52 3.37", "from_the_nearest_atom_with_the_most_spin_Å": 3.73, "neighbours": "4 Si at 2.33 to 2.36 Å", "spin_on_each_atom": {"HSE06": 0.03, "DD-PBE0": 0.03, "r²SCAN": 0.03, "PBEsol": 0.028, "PBEsol on the mesh": 0.03}, "spin_in_its_sphere_in_HSE06": {"s": 0.003, "p": 0.009, "d": 0.001}, "isotropic_a_MHz": {"HSE06": -24.1, "DD-PBE0": -20.6, "r²SCAN": -23.9, "PBEsol": -15.9, "PBEsol on the mesh": -21.1}, "axial_b_MHz": {"HSE06": -3.38, "DD-PBE0": -3.31, "r²SCAN": -3.42, "PBEsol": -3.06, "PBEsol on the mesh": -3.14}, "principal_values_in_HSE06_MHz": [-30.8, -21.1, -20.2], "axis_of_b_in_HSE06": "0.68 -0.45 -0.58"}, {"nucleus": "²⁹Si", "count": 1, "caution": "Some of these results are doubtful; see the notes after them.", "place_Å": "2.46 -2.46 -1.09", "from_the_nearest_atom_with_the_most_spin_Å": 2.66, "neighbours": "1 N at 1.77 Å and 4 Si at 2.33 to 2.66 Å", "spin_on_each_atom": {"HSE06": 0.026, "DD-PBE0": 0.026, "r²SCAN": 0.022, "PBEsol": 0.026, "PBEsol on the mesh": 0.029}, "spin_in_its_sphere_in_HSE06": {"s": 0.002, "p": -0.003, "d": 0.007}, "isotropic_a_MHz": {"HSE06": -18.2, "DD-PBE0": -21.0, "r²SCAN": -16.8, "PBEsol": -25.7, "PBEsol on the mesh": -15.9}, "axial_b_MHz": {"HSE06": -1.72, "DD-PBE0": -1.49, "r²SCAN": -2.2, "PBEsol": -1.13, "PBEsol on the mesh": -1.05}, "principal_values_in_HSE06_MHz": [-21.7, -17.5, -15.5], "axis_of_b_in_HSE06": "0.69 -0.69 0.23", "notes_on_the_results": {"caution": ["Between the one k-point and the mesh, PBEsol differs by over a third in this shell's largest hyperfine coupling, so every method is rough there."]}}], "agreement_between_methods": {"about": "Each is against HSE06. The overlap is 1 − Σ|s − s′|/Σ(|s| + |s′|) over all atoms, and is 1 where their spins are the same. The counts and the mean are over the shells above that have a principal value of 5 MHz or more in HSE06, and the mean is of the changes' sizes, in the principal value whose axis lies nearest to that of HSE06's largest.", "DD-PBE0": {"overlap_of_the_atoms'_spins": 0.94, "shells_with_the_same_sign_of_a": "7 of 7", "same_strongest_shell": true, "mean_change_in_the_largest_principal_value_percent": 9}, "r²SCAN": {"overlap_of_the_atoms'_spins": 0.96, "shells_with_the_same_sign_of_a": "7 of 7", "same_strongest_shell": true, "mean_change_in_the_largest_principal_value_percent": 7}, "PBEsol": {"overlap_of_the_atoms'_spins": 0.84, "shells_with_the_same_sign_of_a": "7 of 7", "same_strongest_shell": true, "mean_change_in_the_largest_principal_value_percent": 24}}, "host_crystal": {"space_group": "Fd-3m", "primitive_cell_Å": ["0.0000 2.7221 -2.7221", "-2.7221 -2.7221 0.0000", "0.0000 2.7221 2.7221"], "supercell_matrix": [[-3, -6, -3], [-3, 0, 3], [-3, 0, -3]], "nearest_image_Å": 16.3}, "run_times": ["a rough start in PBEsol or PBEsol+U, an HSE06 relaxation, and the couplings in HSE06 and then in the three other methods, and in PBEsol on a mesh, in VASP (217 atoms): 6,547 s on 32 vCPUs (AMD EPYC)."]}